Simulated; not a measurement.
{"formula": "Sr3MgOs2O9", "space_group": "P-3m1", "property": "refractive index and optical absorption", "method": {"name": "r²SCAN by independent particles, moved to HSE06's gap, without excitons, local fields, phonons or spin–orbit coupling", "program": "dft", "known_error": "We have no test on magnets, and in our tests on 54 other crystals with direct gaps over 1.2 eV, it missed the refractive index measured below the gap by 3% on average."}, "notes": ["Spin–orbit coupling, which is left out, may change the gap and this spectrum.", "The onsets share the error of HSE06's gap. In our one test on a magnet of a 4d or 5d metal HSE06's gap was about 2 eV wider than the measured one, and in 44 magnetic insulators of 3d metals it missed by 0.7 eV on average.", "The remaining notes are on the crystal's structure and ground state.", "With spin–orbit coupling a gap in r²SCAN is usually too narrow, so it needn't be nearer the real one than the gap without.", "The magnetic orders were compared without spin–orbit coupling, which is strong on Os, and can change which is lowest.", "r²SCAN can choose the wrong magnetic order, or give one to a crystal that really has none."], "caution": "Some of these results are doubtful; see the notes after them.", "structure": {"cell": {"a": 5.582, "c": 6.839}, "sites": [["Sr", "1a", 0, 0, 0], ["Sr", "2d", "1/3", "2/3", 0.345], ["Mg", "1b", 0, 0, 0.5], ["Os", "2d", "1/3", "2/3", 0.8322], ["O", "3e", 0.5, 0, 0], ["O", "6i", 0.1712, 0.8288, 0.6726]], "relaxed_in": "r²SCAN", "starting_structure": "a calculated one from the Alexandria database"}, "values": {"refractive_index_at_long_wavelengths": 2.45, "electronic_permittivity": 5.99, "refractive_index_at_589_nm": 2.79, "refractive_index_at_589_nm_by_polarisation": {"across c": 2.75, "along c": 2.85}, "birefringence_at_long_wavelengths": 0.058, "birefringence_at_589_nm": 0.098, "abbe_number": null, "onset_of_direct_absorption_at_1_per_μm_eV": 2.64, "onset_above_band_gap_eV": 0.21, "onset_of_direct_absorption_at_10_per_μm_eV": 2.82, "direct_absorption_at_589_nm_per_μm": 0, "efficiency_of_an_ideal_solar_cell_0.5_μm_thick_by_direct_absorption_percent": 9.2}, "ground_state": {"method": "r²SCAN", "program": "dft", "energy_above_hull_meV_per_atom": 0, "magnetic_order": "antiferromagnetic"}, "notes_on_the_results": {"notes": ["Every transition is moved up by 1.27 eV, which makes the least direct gap 2.51 eV, as in HSE06. The band gap in HSE06 is 2.44 eV, and without phonons nothing is absorbed between the two.", "The transition across r²SCAN's least direct gap, at M, is forbidden or nearly so: its Kane energy 2|p|²/m is under 0.01 eV. No transition at that point up to 3.0 eV higher has a mean Kane energy of 1 eV.", "Some polarisation reaches 1 per μm at 2.59 eV, and at 2.74 eV all of them do, a spread of 0.15 eV. By axis, it is first reached at 2.74 eV across c and 2.59 eV along c.", "Up to 10 eV, the mean ε₂, smoothed by 0.1 eV, has peaks of 15 at 3.0 eV, 4.8 at 5.1 eV, 4.8 at 7.8 eV and 6.9 at 9.5 eV.", "The mean index rises by 0.5721 from 656 to 486 nm, for an Abbe number of 3.1, which doesn't count, since the crystal absorbs at or near those wavelengths.", "Sunlight (AM1.5G) offers 7.0 mA/cm² above the band gap of 2.44 eV, of which a film 500 nm thick on a mirror, with no reflection at its front, absorbs 4.7 by direct transitions. With only the radiative loss of a perfect absorber with that gap, a film's efficiency would be 9.2%. That is as uncertain as the absorption near the edge.", "The shift exceeds the gap that it corrects, so the strength of the absorption near the edge is uncertain. Where that absorption is strong, the index is uncertain too, even at long wavelengths. In a magnet one shift for all transitions is crude, and those within an ion's own shell, which colour many such crystals, are missing. If p, d or f levels of Os form a band edge, spin–orbit coupling mixes them, which can brighten a weak or forbidden transition, though not one that parity forbids, and can shrink the spread between polarisations.", "The remaining notes are on the crystal's structure and ground state.", "Without a U, the gap in r²SCAN of a compound with moments on an open d shell can be several times too narrow."]}, "run_times": {"this_property": ["HSE06 single point with band energies (15 atoms, 36 k-points, bands at 3 k-points, spin-polarised): 1.8 min on 16 vCPUs (Intel Xeon).", "r²SCAN single point with independent-particle optics (15 atoms, 288 k-points, 130 bands, k·p interpolation between the k-points, spin-polarised): 1.7 min on 16 vCPUs (Intel Xeon).", "r²SCAN single point with independent-particle optics (15 atoms, 288 k-points, 1 k-point for the optics, 45 empty bands, spin-polarised): 55 s on 16 vCPUs (Intel Xeon).", "Together these used 70 vCPU-minutes."]}}